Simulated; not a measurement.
{"formula": "Nb3SI4Br3", "space_group": "P3m1", "property": "effective masses", "method": {"name": "r²SCAN+rVV10 without spin–orbit coupling or phonons, as the bare bands' conductivity masses, averaged over each edge's carriers at 300 K", "program": "The DFT code and BoltzTraP2 26.3.1", "known_error": "We have no test on bands as narrow as its holes', whose masses depend strongly on the functional, and whose real carriers often hop as small polarons, while in our tests the electrons' masses of 12 semiconductors were 8% off HSE06's."}, "notes": ["A carrier's mass is the harmonic mean over directions.", "The distance to the next band is the least at one k-point, among the states within 0.1 eV of the edge.", "Spin–orbit coupling on its heavy atoms can change the masses markedly.", "Coordinates of k are in the reciprocal axes of the conventional cell."], "caution": "Some of these results are doubtful; see the notes after them.", "structure": {"cell": {"a": 7.447, "c": 6.57}, "sites": [["Nb", "3d", 0.1294, 0.8706, 0], ["S", "1a", 0, 0, 0.263], ["I", "1b", "1/3", "2/3", 0.7716], ["I", "3d", 0.5028, 0.4972, 0.2402], ["Br", "3d", 0.8351, 0.1649, 0.7446]], "relaxed_in": "r²SCAN+rVV10", "starting_structure": "a calculated one, made by putting other elements into a structure from the Materials Project or the Crystallography Open Database and relaxing it with the learned potential PET-OMat"}, "values": {"electron_mass_mₑ": 2.6, "electron_masses_by_direction_mₑ": {"in the ab plane": 5.4, "along c": 1.3}, "electron_density_of_states_mass_mₑ": 5.2, "effective_density_of_conduction_states_at_300_K_per_cm3": 2.9e+20, "conduction_bottom_at": "Γ", "distance_to_the_next_conduction_band_eV": 0.74, "hole_mass_mₑ": 6.7, "hole_masses_by_direction_mₑ": {"in the ab plane": 5.9, "along c": 9.3}, "hole_density_of_states_mass_mₑ": 15, "effective_density_of_valence_states_at_300_K_per_cm3": 1.5e+21, "valence_top_at": "near k = (0.29, 0, 0.13)", "distance_to_the_next_valence_band_eV": 0.0}, "ground_state": {"method": "r²SCAN+rVV10", "program": "dft", "energy_above_hull_meV_per_atom": 0, "magnetic_order": "none"}, "notes_on_the_results": {"notes": ["HSE06 puts the valence top at Γ, so the holes' masses may differ from these.", "The remaining notes are on the crystal's structure and ground state.", "At its size, the gap in r²SCAN+rVV10 is typically 20 to 40% too narrow, by our tests, and can be under half the real one."]}, "run_times": {"this_property": ["r²SCAN+rVV10 single point with band energies, 5 runs (11 atoms, 5×5×5 k-mesh): from 11 s (bands at 159 k-points) to 38 s (bands at 208 k-points) on 16 vCPUs, summing to 2.0 min.", "r²SCAN+rVV10 single point with band energies (11 atoms, 5×5×5 k-mesh, bands at 1 k-point): 25 s on 4 vCPUs (Intel Xeon).", "BoltzTraP2, band interpolation and Boltzmann transport (11 atoms, 5 bands, 370 irreducible k-points): 4 s on 4 vCPUs (AMD EPYC).", "Together these used 33 vCPU-minutes."]}}